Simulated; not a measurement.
{"formula": "TiRuRhGa", "space_group": "F-43m", "property": "surface energy and work function", "of": {"face": "(1 0 0)", "terminations": ["RuRh, with TiGa at 1.51 Å beneath it as cut", "TiGa, with RuRh at 1.51 Å beneath it as cut"]}, "method": {"name": "r²SCAN on a slab", "program": "dft", "known_error": "In our r²SCAN tests, work functions were 0.2 eV too low on average and up to 0.7 (37 faces of 16 crystals), and five elements' mean surface energies within 21% of measurement; compounds' are untested."}, "notes": ["The surface stress is rough: in our test on one face of a metal, it went from 0.8 to 1.9 N/m with the mesh and the thickness.", "The cut breaks 10.9 Rh–Ga (2.62 Å), 10.9 Ru–Ga (2.62 Å), 10.9 Ru–Rh (3.03 Å), 10.9 Ti–Ga (3.03 Å), 10.9 Ti–Rh (2.62 Å) and 10.9 Ti–Ru (2.62 Å) bonds per nm², for the two new faces together.", "The slab's two sides differ, so its energy and stress are their means, and any pair of numbers is in the order of the terminations.", "The slab is bare and stoichiometric. A learned potential (PET-OMat) chose its cut and starting positions, from which r²SCAN relaxed it, with its middle held. A reconstruction may have been missed, and no other thickness was tried."], "structure": {"cell": {"a": 6.054}, "sites": [["Ti", "4a", 0, 0, 0], ["Ru", "4c", 0.25, 0.25, 0.25], ["Rh", "4d", 0.75, 0.75, 0.75], ["Ga", "4b", 0.5, 0.5, 0.5]], "relaxed_in": "r²SCAN", "starting_structure": "a calculated one from the Alexandria database", "slab": {"atoms": 20, "thickness_A": 15.1, "surface_cell": {"a": 4.28, "b": 4.28, "gamma": 90.0}}}, "values": {"mean_surface_energy_J_per_m2": 2.89, "work_function_eV": [4.0, 3.87], "mean_tensile_surface_stress_averaged_over_directions_N_per_m": 3.2, "outer_atoms_move_out_from_slab_middle_A": [{"Ru": -0.18, "Rh": -0.18}, {"Ti": -0.03, "Ga": 0.06}]}, "ground_state": {"method": "r²SCAN", "program": "dft", "energy_above_hull_meV_per_atom": 0, "magnetic_order": "none"}, "notes_on_the_results": {"notes": ["Another cut of this face gives 2.77 J/m²."]}, "run_times": {"this_property": ["The learned potential PET-OMat, first guess at the structure, which DFT may not use (4 atoms): 9 s on 4 vCPUs (AMD EPYC).", "The learned potential PET-OMat, screening and relaxations of candidate slabs, 3 runs (at most 112 atoms): from 19 s (1 face) to 55 s (8 faces) on 16 vCPUs, summing to 1.7 min.", "r²SCAN relaxation in a fixed cell, 6 runs (cell with vacuum): from 24 s (16 atoms, 81 k-points, 5 steps) to 2.2 min (40 atoms, 36 k-points, 6 steps) on 16 vCPUs (Intel Xeon), summing to 7.9 min.", "r²SCAN single point, 6 runs: from 18 s (20 atoms, 169 k-points, cell with vacuum) to 2.3 min (32 atoms, 104 k-points, cell with vacuum) on 16 vCPUs, summing to 7.5 min.", "r²SCAN single point, 5 runs: from 52 s (16 atoms, 169 k-points, cell with vacuum) to 2.4 min (4 atoms, 3,627 k-points) on 4 vCPUs (Intel Xeon), summing to 7.0 min.", "Together these used 5.0 vCPU-hours.", "These runs were for 6 cuts of its faces together."]}}